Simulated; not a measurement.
{"formula": "Co2IrO6", "space_group": "P4_2/mnm", "property": "refractive index and optical absorption", "method": {"name": "r²SCAN+U by independent particles, moved to HSE06's gap, without excitons, local fields, phonons or spin–orbit coupling", "program": "dft", "known_error": "In our test on PbTe, whose gap spin–orbit coupling nearly closes, this method falsely made it a solar cell of 28% efficiency."}, "notes": ["Spin–orbit coupling, which is left out, may change the gap and this spectrum.", "The onsets share the error of HSE06's gap. We have no test on such magnets, and in our tests on 44 magnetic insulators of 3d metals HSE06 missed the measured gap by 0.7 eV on average.", "The remaining notes are on the crystal's structure and ground state.", "With spin–orbit coupling a gap in r²SCAN+U is usually too narrow, so it needn't be nearer the real one than the gap without.", "r²SCAN+U can choose the wrong magnetic order, or give one to a crystal that really has none."], "caution": "Some of these results are doubtful; see the notes after them.", "structure": {"cell": {"a": 4.359, "c": 8.816}, "sites": [["Co", "4e", 0, 0, 0.3341], ["Ir", "2a", 0, 0, 0], ["O", "4f", 0.3063, 0.3063, 0], ["O", "8j", 0.3038, 0.3038, 0.3296]], "relaxed_in": "r²SCAN+U (U = 2.3 eV on Co)", "starting_structure": "a calculated one from the Alexandria database"}, "values": {"refractive_index_at_long_wavelengths": 3.83, "electronic_permittivity": 14.7, "refractive_index_at_589_nm": 4.69, "refractive_index_at_589_nm_by_polarisation": {"across c": 4.59, "along c": 4.96}, "birefringence_at_long_wavelengths": 0.203, "birefringence_at_589_nm": 0.363, "abbe_number": null, "onset_of_direct_absorption_at_1_per_μm_eV": 1.27, "onset_above_band_gap_eV": 0.17, "onset_of_direct_absorption_at_10_per_μm_eV": 1.31, "direct_absorption_at_589_nm_per_μm": 31, "efficiency_of_an_ideal_solar_cell_0.5_μm_thick_by_direct_absorption_percent": 27.3}, "ground_state": {"method": "r²SCAN+U", "program": "dft", "energy_above_hull_meV_per_atom": 7, "magnetic_order": "antiferromagnetic"}, "notes_on_the_results": {"notes": ["Spin–orbit coupling takes much of r²SCAN+U's gap, so this spectrum, which lacks it, may be far from the real one.", "Every transition is moved up by 1.00 eV, which makes the least direct gap 1.27 eV, as in HSE06. The band gap in HSE06 is 1.11 eV, and without phonons nothing is absorbed between the two.", "The transition across r²SCAN+U's least direct gap is forbidden or nearly so: its Kane energy 2|p|²/m is under 0.01 eV. No transition at that point up to 3.0 eV higher has a mean Kane energy of 1 eV. But absorption is strong just above that gap, so the transition across the least direct gap doesn't describe the edge.", "The polarisations' onsets lie close together: their spread, from where one reaches 1 per μm to where all do, is 0.01 eV.", "Up to 8 eV, the mean ε₂, smoothed by 0.1 eV, has peaks of 15 at 1.4 eV, 18 at 2.3 eV, 6.6 at 5.6 eV and 9.0 at 7.4 eV.", "Light of 589 nm lies above the direct gap, so the index there is the real part of a complex one, which we haven't tested and which can change fast with the wavelength. The mean index doesn't rise from 656 nm to 486, where it is 3.67 and 3.55, so it has no Abbe number.", "Sunlight (AM1.5G) offers 44.1 mA/cm² above the band gap of 1.11 eV, of which a film 500 nm thick on a mirror, with no reflection at its front, absorbs 36.6 by direct transitions. With only the radiative loss of a perfect absorber with that gap, a film's efficiency would be 27.3%. That is as uncertain as the absorption near the edge.", "The shift exceeds the gap that it corrects, so the strength of the absorption near the edge is uncertain. Where that absorption is strong, the index is uncertain too, even at long wavelengths. In a magnet one shift for all transitions is crude, and those within an ion's own shell, which colour many such crystals, are missing. If p, d or f levels of Ir form a band edge, spin–orbit coupling mixes them, which can brighten a weak or forbidden transition, though not one that parity forbids.", "HSE06 can hold up moments and open a false gap in a compound of a 4d or 5d metal that is really a metal, as many ruthenates and molybdates are.", "If this gap lies between the filled and the empty d levels of Co, HSE06 may overstate it, since in pyrite it sets such levels over 1 eV farther apart than GW does (Zhang and Jiang, 2021, Front. Chem. 9, 747972). The onsets would then be too high, and the index too low.", "The remaining notes are on the crystal's structure and ground state.", "Where a spin is spread over several atoms, as here, the gap in r²SCAN+U was mostly from a tenth to nearly all of HSE06's in our tests."]}, "run_times": {"this_property": ["HSE06 single point with band energies (36 atoms, 32 k-points, bands at 2 k-points, spin-polarised): 65 s on 32 vCPUs (AMD EPYC).", "r²SCAN+U single point with independent-particle optics (36 atoms, 256 k-points, 318 bands, k·p interpolation between the k-points, spin-polarised): 4.2 min on 16 vCPUs (AMD EPYC).", "r²SCAN+U single point with independent-particle optics (36 atoms, 256 k-points, 1 k-point for the optics, 100 empty bands, spin-polarised): 3.3 min on 16 vCPUs (AMD EPYC).", "Together these used 2.6 vCPU-hours."]}}